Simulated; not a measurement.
{"formula": "La2Pd5Ge2", "space_group": "P4/mmm", "property": "plasma frequency and Fermi velocity", "method": {"name": "r²SCAN", "program": "The DFT code and BoltzTraP2 26.3.1", "known_error": "In our tests on 28 metals, its plasma frequencies missed the measured ones by 13% in the median and were mostly too high, most of all in the magnets Fe and FeSn, at 1.7 and 2.6 times the measured."}, "notes": ["BoltzTraP2 interpolated the bands from 726 irreducible k-points. The sums over the Fermi surface are at 300 K, without spin–orbit coupling. The plasma frequency is Drude's, unscreened. All electrons are taken to have one mean free path λ, which isn't calculated. Correlations that make electrons heavier are left out."], "structure": {"cell": {"a": 4.37, "c": 9.02}, "sites": [["La", "1a", 0, 0, 0], ["La", "1b", 0, 0, 0.5], ["Pd", "1c", 0.5, 0.5, 0], ["Pd", "4i", 0, 0.5, 0.2254], ["Ge", "2h", 0.5, 0.5, 0.3592]], "relaxed_in": "r²SCAN", "starting_structure": "a calculated one from the Alexandria database"}, "values": {"plasma_frequency_eV": 3.86, "rms_fermi_velocity_1e5_m_per_s": 4.94, "resistivity_times_mean_free_path_1e-16_ohm_m2": 17.6, "lowest_plasma_frequency_eV": 3.57, "highest_plasma_frequency_eV": 4.0, "resistivity_times_mean_free_path_along_best_axis_1e-16_ohm_m2": 16.8, "resistivity_times_mean_free_path_along_worst_axis_1e-16_ohm_m2": 19.5}, "ground_state": {"method": "r²SCAN", "program": "dft", "energy_above_hull_meV_per_atom": 27, "magnetic_order": "none"}, "notes_on_the_results": {"notes": ["The plasma frequency is 4.00 eV in the ab plane and 3.57 along c, with a root mean square of 3.86. On their own k-mesh, these sums have 0.45 states per eV and atom at the Fermi level.", "The resistivity times λ is 16.8 × 10⁻¹⁶ Ω m² in the ab plane and 19.5 along c, with a harmonic mean of 17.6."]}, "run_times": {"this_property": ["r²SCAN single point with band energies (9 atoms, 294 k-points, bands at 56 k-points): 22 s on 4 vCPUs (AMD EPYC).", "r²SCAN single point with band energies, 6 runs (9 atoms, 294 k-points): from 9 s (bands at 126 k-points) to 20 s (bands at 320 k-points) on 16 vCPUs (AMD EPYC), summing to 88 s.", "BoltzTraP2, band interpolation and Boltzmann transport, 4 runs (9 atoms, 5 bands): from 3 s (56 irreducible k-points) to 8 s (726 irreducible k-points) on 4 vCPUs (Intel Xeon), summing to 21 s.", "Together these used 26 vCPU-minutes."]}}